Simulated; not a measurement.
{"subject": "A step of wet etching: the Si–O bond of Si(C(CH₃)₃)(CH₃)₂–OSiH₃, attacked in water by F⁻, with 3 further water molecules", "context": "The cluster is a free molecule that stands for one site of a silylated oxide or low-k film, with no lattice to hold it. The etchant is met in ammonium fluoride and buffered HF. Clusters and etchants are crossed systematically, so this needn't be a workable etch, and one step's rate isn't a film's etch rate.", "cluster_smiles": "CC(C)(C)[Si:1](C)(C)[O:2][SiH3]", "etchant_smiles": "[F-:3]", "numbered_atoms": "1 is the centre, 2 leaves it, and 3 or an atom like it attacks. Protons on N, O, S and halogens are free to move, so the names are of the starting forms.", "total_charge": -1, "method": {"search": "A learned potential (OrbMol-v2), with a correction for the solvent that we fitted to DFT, searched at random for the complexes, intermediates and saddles, with protons passing directly or by way of the other molecules. It kept only paths on which the named etchant breaks the named bond, though a water may bind the centre too, and which leave the cluster's other bonds whole. So an attack by another of the molecules, on another bond or on a capping group may be faster. Most of that search ran on a quicker network that we taught to copy the potential, which then refined the lowest. All structures are closed shells, so no path by way of radicals, or of the solid's own electrons and holes, was searched.", "structures_and_vibrations": "B3LYP-D4 in PySCF, in a C-PCM continuum of water with SMD's radii (but at least 2 Å for metals), then converged the lowest candidates, followed each saddle downhill to both its ends by relaxations in short steps, and gave the vibrations, by differences of its forces. Its basis is def2-SVP on H to F, and def2-TZVP on heavier atoms without the main groups' f functions, with diffuse functions on N, chalcogens and halogens. Every structure, vibration and energy here is from DFT or beyond. ", "energies": "Final energies are single points by PySCF, in the def2-TZVPD basis with density fitting, in SMD's continuum of water at 25 °C, with SMD18's radii for Br and I and at least 2 Å for each metal. Elements past Kr have def2's scalar-relativistic core potentials, and there is no other relativity, no spin–orbit coupling and no counterpoise correction. The second continuum is C-PCM, with 1.2 times the van der Waals radii (1.32 Å for H, and at least 2.4 Å for metals) and no surface tensions. The values in a vacuum are on the same structures. There most ions with two or more negative charges don't bind their last electrons, which only the basis holds in. CCSD(T) is a composite estimate of its basis limit in a vacuum, with ωB97M-V's solvation energy added: Hartree–Fock in quadruple zeta, MP2's correlation extrapolated from triple and quadruple zeta (both by PySCF), and Psi4's DLPNO-CCSD(T) less its local MP2 in triple zeta, with its normal cut-offs, but for a tight one on pairs and looser ones on triples. The bases are jun-cc-pV(n+d)Z for H, B to F and Al to Cl, cc-pwCVnZ for the d block, and aug-cc-pwCVnZ less its highest diffuse shell for the heavier p block, with core potentials from Cu on. The d block's outer cores and the heavier p block's d shells are correlated, and other cores are frozen. On 14 small reactions of ours, the local approximation was 0.014 eV (0.6% of their mean size) from canonical CCSD(T) on average, and at most 0.04 eV (3%), and bound every complex a little too weakly.", "charges_and_bond_orders": "Charges, Wiberg's bond orders (both in intrinsic atomic orbitals) and frontier levels are ωB97M-V's in SMD. Atoms are numbered by their lines in that point's own structure, and angles are in degrees.", "free_energies": "A free energy adds to each method's energy the zero-point and thermal terms of a rigid rotor and harmonic oscillator, with Grimme's free-rotor entropy for soft modes, at 1 mol/L. Each state is the lowest arrangement that was found for it, with no symmetry number or entropy of conformers, so values are for one bond. Changes of conformer and of hydrogen bonds, the moves of protons away from an intermediate's centre or within the reactants' and products' complexes, and a metal's uptake of water are all taken to be fast.", "barriers_and_rates": "The barrier is the largest rise in free energy along the path, from the separate reactants, their complex, or any intermediate that is reached before that rise's top. B3LYP-D4, with estimated thermal terms, judges which minima off the path are so reached. But where such a minimum seemed deep enough to raise the barrier, and its way in lay within about 30 kJ/mol of that top, ωB97M-V at 25 °C settles it for all methods. Every method's barrier is along the path that is lowest by ωB97M-V, which needn't be its own lowest. Rates are Eyring's, with no tunnelling or recrossing. The continuum is that of pure water at 25 °C at every temperature, which is a rough stand-in for a hot or concentrated bath, and its own entropy is counted in the energy. Bringing molecules together costs a gas's entropy here, so a barrier from the separate reactants probably grows too fast with temperature, by roughly 15 kJ/mol in 100 K, and these rates give no reliable activation energy."}, "known_errors": "These calculations missed their check against measurements, in every method. On 31 measured rates of molecules in water, ωB97M-V's barriers are 13 kJ/mol (17%) off on average, which is over a hundredfold in rate. It orders 49 of 53 clearly different pairs of molecules' rates rightly, but its differences are about as far off as the measured ones are large. Against 19 etch rates of Si, Ge and their compounds, each taken as one site's barrier, it's 27 kJ/mol (30%) off, and orders only 16 of 21 clear pairs rightly, so it doesn't predict selectivities. Its 22 activation energies are 30 kJ/mol (51%) too low on average. No molecule tested an oxidation, fluoride's attack on Si, or any bond of Si or Ge but Si–O, and nothing tested HfO₂, ZrO₂, a low-k film or any III–V compound but AlN. For Si–O bonds, ωB97M-V's barriers are 13 kJ/mol (19%) too high on average for four methylsiloxanes with H₃O⁺ and OH⁻, but 30 (30%) too low against six etch rates of silica. In our own tests, three new searches in place of the one, with an earlier and less thorough way of following them up, moved 102 barriers by 4 kJ/mol (6%) on average, 13 of them by over 10, and by at most 26. Converging and vibrating the structures again in a triple-zeta basis on every atom moved 21 smaller cases' barriers by 1.2 kJ/mol (1.4%) on average, and by at most 4. The forces leave out the grid's response. Adding it, on a finer grid, moved 34 structures' free energies by 0.3 kJ/mol on average (0.4% of a typical barrier), and by at most 3.", "separate_reactants": {"about": "The zero of every level is the cluster alone at 1 mol/L, and the etchant together with its waters at 1 mol/L, each in the continuum.", "cluster": {"centre": "Si5", "centre's_charge": 1.55, "centre's_neighbours": [{"atoms": "Si5–O8", "group": "O(Si), which leaves", "length_ang": 1.67, "bond_order": 0.71, "charge": -1.0, "hydrogen_bonds_accepted": 0}, {"atoms": "Si5–C2", "group": "C(C)(C)(C)", "length_ang": 1.896, "bond_order": 0.76, "charge": -0.34, "angle_from_the_leaving_atom": 108}, {"atoms": "Si5–C6", "group": "CH₃", "length_ang": 1.864, "bond_order": 0.84, "charge": -0.9, "angle_from_the_leaving_atom": 106}, {"atoms": "Si5–C7", "group": "CH₃", "length_ang": 1.866, "bond_order": 0.83, "charge": -0.91, "angle_from_the_leaving_atom": 108}], "highest_filled_eV": -9.351, "lowest_empty_eV": 0.947}, "etchant_with_its_waters": {"molecules": "F⁻ + 3 H₂O", "highest_filled_eV": -11.043, "imaginary_modes_counted_as_real_per_cm": ["44i"]}}, "mechanism": "associative: the centre takes a new group, and the bond breaks afterwards", "lowest_path_found": [{"point": "the reactants' complex", "molecules": "Si₂C₆H₁₈O + F⁻ + 3 H₂O", "free_energy_at_25_C_kJ_per_mol": {"ωB97M-V": 34.3, "PBE0-D3(BJ)": 34.7, "r²SCAN-D4": 31.8, "LC-ωPBE-D3(BJ)": 36.5, "ωB97M-V in C-PCM": 43.0}, "energy_without_thermal_terms_by_ωB97M-V_kJ_per_mol": -30.3, "centre": "Si5", "centre's_charge": 1.54, "centre's_neighbours": [{"atoms": "Si5–O8", "group": "O(Si), which leaves", "length_ang": 1.683, "bond_order": 0.69, "charge": -0.99, "hydrogen_bonds_accepted": 1}, {"atoms": "Si5–C2", "group": "C(C)(C)(C)", "length_ang": 1.893, "bond_order": 0.77, "charge": -0.33, "angle_from_the_leaving_atom": 107}, {"atoms": "Si5–C6", "group": "CH₃", "length_ang": 1.866, "bond_order": 0.84, "charge": -0.9, "angle_from_the_leaving_atom": 108}, {"atoms": "Si5–C7", "group": "CH₃", "length_ang": 1.862, "bond_order": 0.85, "charge": -0.9, "angle_from_the_leaving_atom": 107}]}, {"point": "saddle 1", "what": "Between the two ends of its descents, Si5–F10 forms.", "unstable_mode_per_cm": "111i", "that_mode_mostly_changes": ["Si5–F10"], "free_energy_at_25_C_kJ_per_mol": {"ωB97M-V": 97.8, "PBE0-D3(BJ)": 109.0, "r²SCAN-D4": 100.1, "LC-ωPBE-D3(BJ)": 109.7, "ωB97M-V in C-PCM": 100.7}, "energy_without_thermal_terms_by_ωB97M-V_kJ_per_mol": 34.2, "centre": "Si5", "centre's_charge": 1.5, "centre's_neighbours": [{"atoms": "Si5–O8", "group": "O(Si), which leaves", "length_ang": 1.768, "bond_order": 0.56, "charge": -1.0, "hydrogen_bonds_accepted": 1}, {"atoms": "Si5–C2", "group": "C(C)(C)(C)", "length_ang": 1.932, "bond_order": 0.77, "charge": -0.31, "angle_from_the_leaving_atom": 100}, {"atoms": "Si5–C6", "group": "CH₃", "length_ang": 1.883, "bond_order": 0.84, "charge": -0.86, "angle_from_the_leaving_atom": 96}, {"atoms": "Si5–C7", "group": "CH₃", "length_ang": 1.88, "bond_order": 0.84, "charge": -0.88, "angle_from_the_leaving_atom": 97}, {"atoms": "Si5–F10", "group": "F", "length_ang": 2.294, "bond_order": 0.18, "charge": -0.72, "hydrogen_bonds_accepted": 1, "angle_from_the_leaving_atom": 173}]}, {"point": "intermediate 1", "what": "an adduct", "molecules": "Si₂C₆H₁₈OF⁻ + 3 H₂O", "free_energy_at_25_C_kJ_per_mol": {"ωB97M-V": 94.8, "PBE0-D3(BJ)": 107.6, "r²SCAN-D4": 97.0, "LC-ωPBE-D3(BJ)": 109.8, "ωB97M-V in C-PCM": 93.7}, "energy_without_thermal_terms_by_ωB97M-V_kJ_per_mol": 18.6, "centre": "Si5", "centre's_charge": 1.5, "centre's_neighbours": [{"atoms": "Si5–O8", "group": "O(Si), which leaves", "length_ang": 1.863, "bond_order": 0.46, "charge": -1.02, "hydrogen_bonds_accepted": 1}, {"atoms": "Si5–C2", "group": "C(C)(C)(C)", "length_ang": 1.932, "bond_order": 0.76, "charge": -0.31, "angle_from_the_leaving_atom": 97}, {"atoms": "Si5–C6", "group": "CH₃", "length_ang": 1.896, "bond_order": 0.82, "charge": -0.86, "angle_from_the_leaving_atom": 90}, {"atoms": "Si5–C7", "group": "CH₃", "length_ang": 1.894, "bond_order": 0.83, "charge": -0.87, "angle_from_the_leaving_atom": 90}, {"atoms": "Si5–F10", "group": "F", "length_ang": 1.922, "bond_order": 0.33, "charge": -0.66, "hydrogen_bonds_accepted": 1, "angle_from_the_leaving_atom": 169}]}, {"point": "saddle 2", "what": "Between the two ends of its descents, Si5–O8 breaks.", "unstable_mode_per_cm": "99i", "that_mode_mostly_changes": ["Si5–O8"], "free_energy_at_25_C_kJ_per_mol": {"ωB97M-V": 106.1, "PBE0-D3(BJ)": 116.1, "r²SCAN-D4": 105.3, "LC-ωPBE-D3(BJ)": 121.7, "ωB97M-V in C-PCM": 104.3}, "energy_without_thermal_terms_by_ωB97M-V_kJ_per_mol": 27.2, "centre": "Si5", "centre's_charge": 1.53, "centre's_neighbours": [{"atoms": "Si5–O8", "group": "O(Si), which leaves", "length_ang": 2.273, "bond_order": 0.23, "charge": -1.02, "hydrogen_bonds_accepted": 2}, {"atoms": "Si5–C2", "group": "C(C)(C)(C)", "length_ang": 1.929, "bond_order": 0.77, "charge": -0.31, "angle_from_the_leaving_atom": 94}, {"atoms": "Si5–C6", "group": "CH₃", "length_ang": 1.88, "bond_order": 0.84, "charge": -0.87, "angle_from_the_leaving_atom": 84}, {"atoms": "Si5–C7", "group": "CH₃", "length_ang": 1.885, "bond_order": 0.84, "charge": -0.87, "angle_from_the_leaving_atom": 82}, {"atoms": "Si5–F10", "group": "F", "length_ang": 1.743, "bond_order": 0.47, "charge": -0.67, "hydrogen_bonds_accepted": 0, "angle_from_the_leaving_atom": 172}]}, {"point": "the products' complex", "molecules": "SiC₆H₁₅F + SiH₃O⁻ + 3 H₂O", "free_energy_at_25_C_kJ_per_mol": {"ωB97M-V": 53.6, "PBE0-D3(BJ)": 54.2, "r²SCAN-D4": 45.6, "LC-ωPBE-D3(BJ)": 63.2, "ωB97M-V in C-PCM": 58.9}, "energy_without_thermal_terms_by_ωB97M-V_kJ_per_mol": -4.2, "centre": "Si5", "centre's_charge": 1.6, "centre's_neighbours": [{"atoms": "Si5–O8", "group": "O(Si), which leaves", "length_ang": 5.314, "bond_order": 0, "charge": -1.05, "hydrogen_bonds_accepted": 3}, {"atoms": "Si5–C2", "group": "C(C)(C)(C)", "length_ang": 1.887, "bond_order": 0.78, "charge": -0.34}, {"atoms": "Si5–C6", "group": "CH₃", "length_ang": 1.856, "bond_order": 0.86, "charge": -0.91}, {"atoms": "Si5–C7", "group": "CH₃", "length_ang": 1.856, "bond_order": 0.85, "charge": -0.91}, {"atoms": "Si5–F10", "group": "F", "length_ang": 1.667, "bond_order": 0.58, "charge": -0.57, "hydrogen_bonds_accepted": 2}], "imaginary_modes_counted_as_real_per_cm": ["25i"]}], "barrier": {"at_25_C_kJ_per_mol": {"ωB97M-V": 106.1, "PBE0-D3(BJ)": 116.1, "r²SCAN-D4": 105.3, "LC-ωPBE-D3(BJ)": 121.7, "ωB97M-V in C-PCM": 104.3}, "range_over_the_methods_kJ_per_mol": 17.4, "that_range_as_percent_of_ωB97M-V's_barrier": 16, "by_ωB97M-V_it_runs": "from the separate reactants to saddle 2", "its_parts_by_ωB97M-V_kJ_per_mol": {"energy_in_a_vacuum": -49.9, "the_continuum": 77.1, "zero_point_energy": 15.6, "thermal_enthalpy": -5.7, "minus_T_times_entropy": 69.0}, "the_same_rise_by_the_structures'_B3LYP-D4_kJ_per_mol": 128.8}, "rates": [{"celsius": 25, "barrier_by_ωB97M-V_kJ_per_mol": 106.1, "log10_of_the_rate_per_second_with_1_mol_per_L_of_etchant": {"ωB97M-V": -5.8, "PBE0-D3(BJ)": -7.6, "r²SCAN-D4": -5.7, "LC-ωPBE-D3(BJ)": -8.5, "ωB97M-V in C-PCM": -5.5}, "log10_of_the_dilute_rate_constant_from_the_separate_reactants_by_ωB97M-V_L_per_mol_s": -5.8}, {"celsius": 80, "barrier_by_ωB97M-V_kJ_per_mol": 118.0, "log10_of_the_rate_per_second_with_1_mol_per_L_of_etchant": {"ωB97M-V": -4.6, "PBE0-D3(BJ)": -6.1, "r²SCAN-D4": -4.5, "LC-ωPBE-D3(BJ)": -6.9, "ωB97M-V in C-PCM": -4.3}}], "another_path": {"mechanism": "direct: no adduct of the new group was found to lie on the path", "points": ["the reactants' complex", {"point": "saddle 3", "what": "Between the two ends of its descents, Si5–F10 forms and Si5–O8 breaks.", "unstable_mode_per_cm": "85i", "that_mode_mostly_changes": ["Si5–O8"], "free_energy_at_25_C_kJ_per_mol": {"ωB97M-V": 109.0, "PBE0-D3(BJ)": 119.6, "r²SCAN-D4": 109.9, "LC-ωPBE-D3(BJ)": 123.6, "ωB97M-V in C-PCM": 120.1}, "energy_without_thermal_terms_by_ωB97M-V_kJ_per_mol": 51.2, "centre": "Si5", "centre's_charge": 1.54, "centre's_neighbours": [{"atoms": "Si5–O8", "group": "O(Si), which leaves", "length_ang": 2.658, "bond_order": 0.12, "charge": -1.09, "hydrogen_bonds_accepted": 1}, {"atoms": "Si5–C2", "group": "C(C)(C)(C)", "length_ang": 1.917, "bond_order": 0.79, "charge": -0.32, "angle_from_the_leaving_atom": 91}, {"atoms": "Si5–C6", "group": "CH₃", "length_ang": 1.866, "bond_order": 0.86, "charge": -0.88, "angle_from_the_leaving_atom": 80}, {"atoms": "Si5–C7", "group": "CH₃", "length_ang": 1.868, "bond_order": 0.86, "charge": -0.87, "angle_from_the_leaving_atom": 78}, {"atoms": "Si5–F10", "group": "F", "length_ang": 1.732, "bond_order": 0.49, "charge": -0.58, "hydrogen_bonds_accepted": 2, "angle_from_the_leaving_atom": 168}]}, "the products' complex"], "barrier_at_25_C_kJ_per_mol": {"ωB97M-V": 109.0, "PBE0-D3(BJ)": 119.6, "r²SCAN-D4": 109.9, "LC-ωPBE-D3(BJ)": 123.6, "ωB97M-V in C-PCM": 120.1}}, "net_reaction": {"about": "That bond's reaction with the neutral reagent, between separate molecules in the continuum with no explicit water, each at 1 mol/L but for water, which is pure. Against eight measured equilibria, ωB97M-V's net reactions are 28 kJ/mol (109%) too favourable for the four in which HF replaces a borate's OH, and 6 (47%) off on average for the rest. Against the NBS tables (Wagman et al., J. Phys. Chem. Ref. Data 11, Suppl. 2, 1982), ωB97M-V in SMD hydrates a lone HF 14 kJ/mol (43%) too weakly, and a water 4 kJ/mol (16%) too strongly, which by itself makes the side with HF too high.", "smiles": "CC(C)(C)[Si](C)(C)O[SiH3] + F >> CC(C)(C)[Si](C)(C)F + O[SiH3]", "free_energy_at_25_C_kJ_per_mol": {"ωB97M-V": -36.7, "PBE0-D3(BJ)": -34.2, "r²SCAN-D4": -39.7, "LC-ωPBE-D3(BJ)": -32.7, "CCSD(T)": -34.8, "ωB97M-V in C-PCM": -33.5}, "energy_without_thermal_terms_by_ωB97M-V_kJ_per_mol": -28.0}, "starts_in_the_search": 10197, "series": ["Si(CH₃)₂R–OSiH₃, in which what changes is the group R on the centre", "Si(C(CH₃)₃)(CH₃)₂–OSiH₃ with each etchant"], "structures_ang": {"the separate cluster": ["C 1.562 0.671 -1.296", "C 0.723 -0.469 -0.688", "C 1.554 -1.193 0.389", "C 0.338 -1.471 -1.793", "Si -0.854 0.246 0.084", "C -1.933 1.071 -1.192", "C -1.810 -1.057 1.018", "O -0.410 1.438 1.165", "Si 0.315 1.786 2.587", "H 1.009 1.217 -2.077", "H 1.873 1.401 -0.532", "H 2.480 0.265 -1.761", "H 1.006 -2.042 0.830", "H 2.486 -1.592 -0.051", "H 1.847 -0.519 1.211", "H -0.228 -0.988 -2.606", "H -0.276 -2.300 -1.402", "H 1.246 -1.915 -2.241", "H -2.323 0.333 -1.911", "H -1.379 1.838 -1.755", "H -2.795 1.558 -0.705", "H -2.095 -1.886 0.350", "H -1.218 -1.476 1.847", "H -2.733 -0.627 1.439", "H -0.334 2.983 3.178", "H 0.195 0.650 3.537", "H 1.756 2.078 2.376"], "the reactants' complex": ["C -0.057 -1.421 0.850", "C 0.625 -0.127 1.335", "C -0.403 0.740 2.086", "C 1.787 -0.482 2.283", "Si 1.303 0.829 -0.150", "C 2.009 2.481 0.353", "C 2.556 -0.163 -1.106", "O 0.015 1.115 -1.196", "Si -0.955 2.367 -1.647", "F -2.837 -2.046 -1.945", "O -0.558 -1.174 -2.875", "O -2.362 -3.965 -0.273", "O -3.577 -0.099 -0.399", "H -0.896 -1.208 0.171", "H -0.458 -1.988 1.710", "H 0.646 -2.081 0.316", "H -1.242 1.039 1.436", "H 0.051 1.660 2.488", "H -0.828 0.179 2.938", "H 2.305 0.418 2.654", "H 1.407 -1.031 3.163", "H 2.536 -1.124 1.791", "H 2.839 2.344 1.065", "H 1.252 3.119 0.837", "H 2.402 3.020 -0.525", "H 2.872 0.387 -2.007", "H 3.451 -0.351 -0.491", "H 2.149 -1.136 -1.422", "H -0.137 3.477 -2.198", "H -1.731 2.877 -0.491", "H -1.880 1.874 -2.691", "H -0.335 -0.419 -2.299", "H -1.427 -1.508 -2.524", "H -1.853 -3.559 0.443", "H -2.536 -3.218 -0.914", "H -3.283 -0.846 -0.992", "H -2.849 0.018 0.228"], "saddle 1": ["C 0.233 -1.216 2.193", "C -0.505 -0.702 0.941", "C -1.471 -1.818 0.494", "C -1.346 0.533 1.315", "Si 0.751 -0.248 -0.455", "C 0.670 1.451 -1.261", "C 2.388 -1.171 -0.411", "O 0.038 -1.126 -1.814", "Si 0.296 -2.507 -2.637", "F 1.779 1.056 1.129", "O -2.349 0.074 -2.564", "O -1.191 4.194 0.849", "O 1.307 3.446 1.677", "H 0.824 -2.121 1.970", "H 0.916 -0.459 2.600", "H -0.497 -1.488 2.977", "H -0.936 -2.740 0.214", "H -2.150 -2.074 1.328", "H -2.093 -1.519 -0.360", "H -1.916 0.915 0.451", "H -2.078 0.275 2.103", "H -0.720 1.354 1.692", "H 0.178 1.407 -2.245", "H 0.130 2.175 -0.636", "H 1.689 1.844 -1.405", "H 2.213 -2.259 -0.365", "H 3.017 -0.889 0.442", "H 2.952 -0.972 -1.339", "H 1.518 -2.424 -3.482", "H -0.868 -2.748 -3.529", "H 0.448 -3.687 -1.745", "H -1.503 -0.350 -2.286", "H -2.649 0.543 -1.772", "H -1.660 3.366 0.672", "H -0.294 3.903 1.156", "H 1.387 3.518 2.639", "H 1.491 2.463 1.463"], "intermediate 1": ["C -1.181 -2.346 -1.012", "C -0.311 -1.193 -1.550", "C -0.970 -0.674 -2.841", "C 1.080 -1.737 -1.934", "Si -0.119 0.164 -0.187", "C -1.462 0.268 1.148", "C 1.297 1.382 -0.499", "O 0.962 -0.820 0.968", "Si 1.046 -2.207 1.801", "F -1.194 1.452 -1.125", "O 0.177 3.531 2.508", "O 1.771 1.201 2.697", "O -1.484 3.655 0.236", "H -2.197 -2.004 -0.758", "H -0.760 -2.818 -0.111", "H -1.279 -3.143 -1.773", "H -1.008 -1.486 -3.591", "H -2.000 -0.328 -2.671", "H -0.406 0.161 -3.284", "H 0.983 -2.516 -2.713", "H 1.609 -2.185 -1.082", "H 1.724 -0.942 -2.345", "H -1.246 1.119 1.815", "H -1.494 -0.635 1.776", "H -2.461 0.433 0.719", "H 2.284 0.956 -0.265", "H 1.170 2.294 0.105", "H 1.292 1.695 -1.555", "H 1.594 -3.333 0.994", "H -0.269 -2.660 2.337", "H 1.954 -2.022 2.969", "H -0.372 3.517 1.692", "H 0.690 2.695 2.501", "H 1.644 0.847 3.590", "H 1.499 0.468 2.090", "H -1.377 2.830 -0.313", "H -1.187 4.378 -0.335"], "saddle 2": ["C 2.237 0.011 2.233", "C 1.806 -0.245 0.772", "C 3.035 -0.087 -0.151", "C 1.346 -1.707 0.663", "Si 0.542 1.131 0.292", "C 0.309 1.486 -1.539", "C -0.625 1.819 1.603", "O -1.174 -0.328 -0.017", "Si -2.004 -1.201 1.065", "F 1.685 2.433 0.483", "O -3.032 1.221 -1.203", "O -3.096 -0.540 -3.381", "O -0.855 -1.762 -2.247", "H 3.031 -0.699 2.526", "H 1.397 -0.127 2.932", "H 2.632 1.029 2.377", "H 2.779 -0.292 -1.204", "H 3.821 -0.806 0.142", "H 3.469 0.922 -0.101", "H 0.998 -1.961 -0.348", "H 0.542 -1.947 1.372", "H 2.193 -2.375 0.903", "H -0.105 0.653 -2.117", "H 1.277 1.772 -1.979", "H -0.366 2.350 -1.659", "H -0.172 2.678 2.123", "H -0.882 1.065 2.360", "H -1.567 2.153 1.140", "H -2.109 -2.635 0.654", "H -3.407 -0.708 1.220", "H -1.418 -1.205 2.436", "H -2.619 2.060 -1.454", "H -2.304 0.699 -0.756", "H -3.168 0.146 -2.680", "H -2.320 -1.066 -3.079", "H -0.928 -1.246 -1.388", "H -0.948 -2.691 -1.993"], "the products' complex": ["C -2.899 -0.693 1.432", "C -1.686 -0.561 0.487", "C -2.124 -0.872 -0.958", "C -1.133 0.876 0.556", "Si -0.363 -1.786 1.043", "C -0.843 -3.560 0.784", "C 0.259 -1.464 2.762", "O 2.019 2.176 -1.577", "Si 0.960 3.390 -1.562", "F 0.950 -1.529 0.048", "O 1.365 -0.209 -2.564", "O 4.391 2.439 -2.699", "O 2.681 0.836 0.624", "H -3.696 0.006 1.121", "H -2.636 -0.454 2.475", "H -3.326 -1.710 1.415", "H -2.893 -0.149 -1.283", "H -1.282 -0.800 -1.665", "H -2.557 -1.881 -1.048", "H -0.821 1.150 1.576", "H -1.908 1.596 0.238", "H -0.265 1.009 -0.108", "H -1.090 -3.763 -0.270", "H -0.024 -4.232 1.087", "H -1.727 -3.804 1.395", "H -0.543 -1.648 3.495", "H 0.600 -0.424 2.882", "H 1.099 -2.137 3.001", "H 1.493 4.621 -2.228", "H -0.317 3.060 -2.269", "H 0.568 3.808 -0.180", "H 1.144 -0.726 -1.774", "H 1.590 0.698 -2.206", "H 4.909 3.005 -2.110", "H 3.490 2.365 -2.258", "H 2.193 0.004 0.523", "H 2.423 1.365 -0.186"], "saddle 3": ["C -1.842 0.915 -1.039", "C -0.360 0.512 -1.163", "C 0.400 1.715 -1.765", "C -0.224 -0.679 -2.131", "Si 0.383 0.061 0.546", "C -0.345 0.981 1.995", "C 1.179 -1.619 0.734", "O -1.709 -1.491 1.073", "Si -2.373 -2.708 0.277", "F 1.870 0.950 0.506", "O -1.181 -1.991 3.573", "O 2.272 3.678 0.825", "O 3.984 0.436 -1.227", "H -2.238 1.192 -2.033", "H -1.969 1.790 -0.380", "H -2.456 0.099 -0.638", "H -0.066 1.998 -2.725", "H 0.366 2.598 -1.107", "H 1.457 1.485 -1.964", "H -0.621 -0.408 -3.125", "H 0.829 -0.977 -2.264", "H -0.777 -1.563 -1.782", "H -1.410 0.776 2.145", "H -0.214 2.063 1.826", "H 0.198 0.722 2.920", "H 1.311 -1.854 1.802", "H 2.175 -1.610 0.263", "H 0.583 -2.420 0.283", "H -3.208 -3.597 1.156", "H -1.387 -3.635 -0.376", "H -3.290 -2.285 -0.833", "H -0.567 -1.302 3.864", "H -1.365 -1.779 2.595", "H 2.104 2.723 0.710", "H 1.657 4.101 0.207", "H 3.603 0.504 -2.115", "H 3.231 0.616 -0.631"]}, "run_times": ["search by a learned potential (OrbMol-v2) plus a model of solvation (37 atoms): 1,115 s on 32 vCPUs (Intel Xeon).", "convergence of saddles, with the descents to their ends, by B3LYP-D4 in C-PCM water, in PySCF, 3 runs (37 atoms): 1,031 to 1,491 s each on 16 vCPUs (AMD EPYC, Intel Xeon).", "relaxation of the lowest candidates by B3LYP-D4 in C-PCM water, in PySCF, 3 runs (37 atoms): 602 to 947 s each on 16 vCPUs (AMD EPYC).", "vibrations by B3LYP-D4 in C-PCM water, in PySCF, 6 runs (37 atoms): 960 to 1,317 s each on 32 vCPUs (AMD EPYC, Intel Xeon).", "search by a learned potential (OrbMol-v2) plus a model of solvation, 3 runs (10 to 27 atoms): 37 to 463 s each on 16 vCPUs (AMD EPYC, Intel Xeon).", "relaxation of the lowest candidates by B3LYP-D4 in C-PCM water, in PySCF (27 atoms): 249 s on 8 vCPUs (AMD EPYC).", "vibrations by B3LYP-D4 in C-PCM water, in PySCF, 2 runs (23 to 27 atoms): 352 to 743 s each on 16 vCPUs (AMD EPYC).", "relaxation of the lowest candidates by B3LYP-D4 in C-PCM water, in PySCF, 4 runs (2 to 23 atoms): 12 to 149 s each on 4 vCPUs (AMD EPYC, Intel Xeon).", "vibrations by B3LYP-D4 in C-PCM water, in PySCF, 3 runs (2 to 10 atoms): 7 to 75 s each on 4 vCPUs (AMD EPYC, Intel Xeon).", "search by a learned potential (OrbMol-v2) plus a model of solvation, 2 runs (2 to 6 atoms): 11 to 18 s each on 4 vCPUs (AMD EPYC).", "def2-TZVPD single points in PySCF, in four functionals in SMD water, and in ωB97M-V also in C-PCM and a vacuum, 6 runs (37 atoms): 882 to 1,222 s each on 8 vCPUs (AMD EPYC, Intel Xeon).", "def2-TZVPD single points in PySCF, in four functionals in SMD water, and in ωB97M-V also in C-PCM and a vacuum, 5 runs (2 to 27 atoms): 11 to 646 s each on 4 vCPUs (AMD EPYC, Intel Xeon)."]}